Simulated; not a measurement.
{"fragment": "WHOCl3", "formula": "WHOCl3", "face": "W(110)", "about": "Part of a network of reactions for the thermal atomic layer deposition of W on itself. The slab was cut from the crystal at rev-vdW-DF2's lattice (a = 3.172 Å), and is 6.7 Å thick, with its lowest 50% of atoms held. In rev-vdW-DF2's tests of this slab with Cl, CO and an adatom, a finer k-mesh than the energies' moved an energy of adsorption by up to 0.04 eV (2.1%), a wider cell (where the site was the same) by 0.010 eV (0.5%), and more held layers by 0.02 eV (0.8%), where the percentages are of those energies' mean size.", "method": "Plane-wave PAW DFT. rev-vdW-DF2 made the structures and vibrations, from starts that learned potentials proposed, and r²SCAN+rVV10, optB88-vdW and RPBE are single points on those structures. optB88-vdW is close kin to rev-vdW-DF2, so their agreement shows little, and RPBE has no dispersion, so it binds large fragments too weakly. A star marks what is adsorbed. Each fragment is alone in its cell on a clean face, where a film that grows is crowded and rough. Energies are electronic, with no zero-point energy unless they say so. The slab is W64, with its lowest 32 atoms held, in a cell of 1.14 nm² by 25 Å, with a dipole correction. Its k-mesh is 3×3 for structures and 3×3 for energies, which are extrapolated from a Gaussian smearing of 0.2 eV. Each energy had a search for lower electronic states. rev-vdW-DF2's also tested for a magnet, and the other methods have spin only where it found one. Free molecules and solids were relaxed in rev-vdW-DF2 too, in cells and meshes of their own, and each method has one cutoff for them and the slab. Atoms count as bonded within 1.22 times the sum of their covalent radii plus 0.1 Å, and hollows of different stacking aren't told apart. Wavenumbers are with the slab held still, so by the reduced mass the stretch of a bond to one of its atoms is too low, by up to about half where that atom is much the lighter.", "search": "The learned potential PET-MAD relaxed 112 starts, which were made by docking it at random sites. It then tried 96 changes to the lowest. Another learned potential relaxed 144 more starts. DFT relaxed 5 of the proposed structures.", "known_errors": ["Against 9 binding energies of H, O and small molecules on Ru, Rh and Ir, derived from measurements, the mean absolute error was 0.33 eV (29% of the mean size) in rev-vdW-DF2, 0.49 (43%) in r²SCAN+rVV10, 0.33 (29%) in optB88-vdW and 0.29 (25%) in RPBE. In rev-vdW-DF2, all of them were too strong. RPBE's error is mostly that of NH₃ and two alkanes, which it binds too weakly or not at all. In rev-vdW-DF2, 7 differences between them of over 0.2 eV (0.61 on average) were 25% off, and 100% had the right sign. So rev-vdW-DF2 missed our pass mark (0.2 eV and 25%, with differences under 50% off and 85% right in sign). Trends between faces are barely tested. No measured case had a halogen, a precursor or a large ligand, or was on Mo or a compound.", "In all 26 whole reactions that were checked against tabulated enthalpies (of metal halides, carbonyls and RuO₄), all four methods put the way from the gaseous precursor to the film too far uphill, by a mean 1.6 to 1.9 eV a molecule (47% to 57% of the mean size). Their spread doesn't show this error, and how it's shared among the steps is unknown.", "A random 75 early fragments were searched again, about three times as hard and from another seed. In rev-vdW-DF2 that found a state over 0.1 eV lower (3% of a mean formation energy) in 6 of them, by at most 0.8 eV. The larger ones among them had had about 50 to 65 starts on PET-MAD, where later ones have 112."], "first_starts_that_became_something_else_on_PET-MAD": {"WHOCl2* + Cl*": 37, "WHOCl* + 2 Cl*": 22, "WOCl3* + H*": 15, "WOCl2* + Cl* + H*": 7, "others": 11}, "formation_energy_eV": {"reaction": "W(solid) + 3 HCl(g) + H2O(g) → WHOCl3* + 2 H2(g)", "rev-vdW-DF2": -5.3, "r²SCAN+rVV10": -5.77, "optB88-vdW": -5.54, "RPBE": -3.58, "range": "2.19 eV, 43% of their mean size (0.47 eV without RPBE)", "signs": "agree"}, "in_rev-vdW-DF2": {"bonded": "W to 4 W; Cl to 1 W (×2); H to 1 W; O to 3 W", "bonds_to_the_slab_Å": {"W1–W(s)": [2.58, 2.82, 2.93, 3.06], "Cl2–W(s)": [2.51], "Cl4–W(s)": [2.56], "H5–W(s)": [1.9], "O6–W(s)": [2.07, 2.09, 2.21]}, "own_bonds_Å": {"W1–Cl2": 2.41, "W1–Cl3": 2.33, "W1–Cl4": 2.5, "W1–H5": 1.82, "W1–O6": 2.18}, "bader_charge_e": -1.77, "bader_charges_e": {"W1": 1.29, "Cl2": -0.53, "Cl3": -0.51, "Cl4": -0.52, "H5": -0.37, "O6": -1.13}, "work_function_eV": {"clean": 5.02, "with_it": 5.39}, "d_band_centre_of_the_bonded_atoms_when_clean_eV": 0.0, "largest_move_of_a_slab_atom_Å": 0.17, "wavenumbers_cm-1": "43 67 76 102 125 136 147 166 214 239 285 334 342 400 499 650 1250 1456", "poses_and_their_eV_above_it_on_the_structures_mesh": [["W to 4 W; Cl to 1 W (×2); H to 1 W; O to 3 W", 0.0], ["W to 4 W; Cl to 1 W (×2); Cl to 2 W; O to 1 W", 0.28]], "structure_Å": "W1 0.00 0.00 2.12; Cl2 1.66 -1.66 2.65; Cl3 0.91 1.14 3.94; Cl4 -2.33 0.72 2.68; H5 -0.96 -1.53 1.93; O6 -0.33 2.00 1.32; W(s) -1.02 -1.59 0.03; W(s) -1.93 1.00 0.17; W(s) 1.73 -1.56 0.15; W(s) 0.94 1.04 -0.04; W(s) -0.10 3.62 0.06"}, "doubts": ["Some of these results are doubtful; see the notes after them."], "notes_on_the_results": {"doubts": ["In DFT 3 of its 5 starts didn't stay whole, and the lowest of those became WHOCl* + 2 Cl*, so this minimum may be a high and short-lived one, whose energy is no guide to how strongly the face binds it."]}, "run_times": ["a search for a fragment's poses with the learned potential PET-MAD (70 atoms): 540 s on 16 vCPUs (AMD EPYC).", "relaxations with a learned potential, and not DFT (70 atoms): 27 s on one shared H100.", "rev-vdW-DF2 relaxation of a slab, 6 runs (64 to 70 atoms): 78 to 958 s each on 16 vCPUs (AMD EPYC, Intel Xeon).", "rev-vdW-DF2 single point on a slab, with a search for lower electronic states, 3 runs (64 to 70 atoms): 122 to 322 s each on 16 vCPUs (AMD EPYC, Intel Xeon).", "r²SCAN+rVV10 single point on a slab, with a search for lower electronic states, 2 runs (64 to 70 atoms): 114 to 151 s each on 16 vCPUs (AMD EPYC).", "optB88-vdW single point on a slab, with a search for lower electronic states, 2 runs (64 to 70 atoms): 45 to 74 s each on 16 vCPUs (AMD EPYC).", "RPBE single point on a slab, with a search for lower electronic states, 2 runs (64 to 70 atoms): 29 to 50 s each on 16 vCPUs (AMD EPYC).", "rev-vdW-DF2 force constants of an adsorbate by finite differences in the DFT code (70 atoms): 1,822 s on 16 vCPUs (Intel Xeon)."]}